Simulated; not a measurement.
{"material": "amorphous CaHfO₃ on Si", "family": "amorphous insulators on silicon, germanium and other cubic channels", "design": {"channel": "Si", "host": "Hf", "guest": "Ca", "share": 0.5, "nitrogen": 0}, "what": "one cell of amorphous CaHfO₃", "formula": "Ca21Hf21O63", "method": "Quenched from the melt with the learned potential PET-MAD, which also gave the vibrations, and relaxed with its cell in r²SCAN (our DFT code). The gap with vibrations is from one snapshot, so its difference from the gap at rest is noisy. A gap is at Γ. It passes over one filled level for every 20 anions, and up to as many empty ones that are spread over fewer than ten atoms. The optical permittivity is from r²SCAN in VASP.", "check_against_measurements": {"summary": "This method failed its check, against internal photoemission from one group on 12 channels and photoemission from seven groups on silicon. Between channels, a change in the insulator's conduction edge over the channel's valence edge was 0.68 eV off (root mean square), where 0.5 was allowed and predicting no change gives 0.70. A change of insulator was 0.69 eV off for electrons, against 0.64, and 0.87 for holes, against 0.92. Without silica, both were about twice as far off as predicting no change. Against internal photoemission, the conduction edges of insulators other than silica lay 0.5 eV too low on silicon, on average, and 0.5 eV too high on germanium. Barriers for holes were 0.7 eV too high on average, and Al₂O₃'s and HfO₂'s on silicon 0.9 to 2.3 eV too high. Nine of the alloy channels weren't compared, SiGe among them. The channel's gap, which the barrier for electrons subtracts, is unchecked, as are the density, the permittivity and the bonds.", "properties": {}}, "caveats": ["By our own rule, a cell is partly crystallised if its cations' strongest Bragg peak is over half a perfect crystal's. Glassy ones have 0.15 to 0.4 of it, and some lie between.", "The hybrid's gaps of these glasses can miss those of real films by about 2 eV either way. Silica's is 9.9 eV against a measured 8.9 (Afanas'ev and Stesmans, 2000)."], "quench_ps": 13.8, "partly_crystallised": false, "density_g_cm3": 6.102, "optical_permittivity_zz": 3.52, "gap_ev": {"r2scan": 4.198, "hse06": 5.213, "dielectric_dependent_pbe0": 6.268, "dielectric_dependent_pbe0_with_vibrations": 5.923}, "cations": {"Ca": {"anions_around": 5.714, "median_bond_angstrom": 2.356}, "Hf": {"anions_around": 5.857, "median_bond_angstrom": 2.082}}, "largest_force_left_ev_angstrom": 0.032, "structure_from_learned_potential": {"lattice_angstrom": [[11.583, 0.0, 0.0], [0.0, 11.583, 0.0], [0.0, 0.0, 11.583]], "sites_fractional": [["Ca", 0.111, 0.5572, 0.6697], ["O", 0.486, 0.5453, 0.773], ["Ca", 0.8691, 0.8187, 0.272], ["Hf", 0.2697, 0.3199, 0.6859], ["Ca", 0.8818, 0.0118, 0.7192], ["Hf", 0.9021, 0.346, 0.7075], ["O", 0.1507, 0.4906, 0.1982], ["Hf", 0.4112, 0.9116, 0.8863], ["Hf", 0.5132, 0.6608, 0.6516], ["O", 0.986, 0.7183, 0.9659], ["Hf", 0.0154, 0.82, 0.5593], ["O", 0.3481, 0.6808, 0.5769], ["O", 0.2423, 0.1878, 0.5711], ["O", 0.7645, 0.891, 0.8579], ["O", 0.0271, 0.7944, 0.3899], ["O", 0.7019, 0.0209, 0.6415], ["O", 0.5249, 0.5476, 0.5122], ["Ca", 0.6833, 0.8451, 0.687], ["O", 0.3468, 0.143, 0.1028], ["O", 0.5607, 0.0619, 0.4348], ["Hf", 0.8225, 0.7794, 0.9709], ["Ca", 0.2973, 0.3073, 0.1899], ["O", 0.6355, 0.4033, 0.0164], ["Ca", 0.8096, 0.3301, 0.9836], ["Ca", 0.1528, 0.0791, 0.7177], ["O", 0.783, 0.2242, 0.3752], ["Hf", 0.6684, 0.0017, 0.9857], ["O", 0.6848, 0.6412, 0.6948], ["O", 0.6828, 0.7636, 0.2876], ["O", 0.4855, 0.8213, 0.7203], ["O", 0.9797, 0.4325, 0.332], ["O", 0.1377, 0.7782, 0.6785], ["Hf", 0.7196, 0.1345, 0.506], ["O", 0.1214, 0.2193, 0.0573], ["Ca", 0.3424, 0.5707, 0.9096], ["O", 0.6492, 0.5009, 0.2744], ["Hf", 0.145, 0.3467, 0.926], ["Hf", 0.0315, 0.3346, 0.1943], ["Ca", 0.1648, 0.056, 0.4339], ["O", 0.0769, 0.3489, 0.6516], ["O", 0.7881, 0.8896, 0.0938], ["O", 0.5854, 0.7785, 0.5042], ["Ca", 0.808, 0.1038, 0.2312], ["Ca", 0.4038, 0.2208, 0.9307], ["O", 0.2932, 0.3889, 0.0102], ["Ca", 0.5673, 0.7498, 0.1319], ["O", 0.7722, 0.6083, 0.4493], ["O", 0.2205, 0.2227, 0.833], ["Ca", 0.1048, 0.3373, 0.4633], ["O", 0.3545, 0.4586, 0.299], ["O", 0.848, 0.1924, 0.6381], ["O", 0.3108, 0.7712, 0.8428], ["O", 0.2774, 0.9448, 0.9961], ["Hf", 0.9743, 0.1207, 0.9752], ["Hf", 0.5477, 0.4417, 0.1518], ["O", 0.9698, 0.6533, 0.2134], ["O", 0.9943, 0.6318, 0.5311], ["O", 0.2371, 0.9883, 0.2698], ["Hf", 0.3447, 0.547, 0.4503], ["Hf", 0.8377, 0.6, 0.6127], ["Hf", 0.3039, 0.8317, 0.6599], ["O", 0.0122, 0.4373, 0.0304], ["O", 0.4988, 0.905, 0.2633], ["O", 0.7753, 0.9738, 0.3784], ["Hf", 0.6167, 0.9038, 0.3855], ["Ca", 0.1345, 0.8376, 0.9119], ["O", 0.8009, 0.1163, 0.929], ["O", 0.2124, 0.6576, 0.0526], ["O", 0.649, 0.0869, 0.1268], ["O", 0.6043, 0.2301, 0.5834], ["O", 0.0361, 0.9898, 0.5779], ["Ca", 0.4921, 0.1039, 0.2308], ["O", 0.7484, 0.3583, 0.8005], ["Ca", 0.3348, 0.8393, 0.3478], ["Ca", 0.6671, 0.1812, 0.7654], ["O", 0.9799, 0.2709, 0.8702], ["Ca", 0.6622, 0.529, 0.8665], ["O", 0.4904, 0.2963, 0.2004], ["Ca", 0.4361, 0.1017, 0.5956], ["O", 0.427, 0.2677, 0.7385], ["O", 0.4426, 0.6617, 0.3159], ["O", 0.0295, 0.0126, 0.8526], ["Hf", 0.0608, 0.6115, 0.3653], ["O", 0.2154, 0.4578, 0.8023], ["O", 0.3485, 0.4165, 0.5651], ["Hf", 0.0524, 0.599, 0.077], ["O", 0.2234, 0.6752, 0.3245], ["O", 0.1721, 0.5169, 0.4703], ["O", 0.9293, 0.5282, 0.7448], ["O", 0.034, 0.0072, 0.0916], ["Hf", 0.6177, 0.6348, 0.3843], ["O", 0.8679, 0.7952, 0.6372], ["O", 0.8246, 0.4279, 0.5738], ["Ca", 0.7932, 0.414, 0.3845], ["O", 0.5438, 0.8689, 0.9877], ["O", 0.2986, 0.9294, 0.5188], ["Ca", 0.5359, 0.393, 0.6362], ["O", 0.3259, 0.9885, 0.7471], ["O", 0.5369, 0.0665, 0.8817], ["O", 0.7115, 0.6612, 0.9991], ["Hf", 0.2065, 0.0484, 0.1172], ["O", 0.9034, 0.2395, 0.1295], ["O", 0.1304, 0.2363, 0.2959], ["Hf", 0.3044, 0.5891, 0.195], ["O", 0.4481, 0.5787, 0.0898]]}, "structure_after_r2scan": {"lattice_angstrom": [[11.419, -0.049, -0.108], [-0.049, 11.695, -0.183], [-0.108, -0.183, 11.41]], "sites_fractional": [["Ca", 0.1187, 0.5452, 0.6649], ["O", 0.4857, 0.5388, 0.763], ["Ca", 0.8785, 0.8276, 0.2638], ["Hf", 0.2722, 0.3089, 0.6781], ["Ca", 0.8789, 0.0159, 0.7338], ["Hf", 0.91, 0.3456, 0.7276], ["O", 0.1371, 0.5103, 0.2053], ["Hf", 0.4051, 0.9165, 0.8963], ["Hf", 0.5159, 0.6545, 0.6477], ["O", 0.9786, 0.7217, 0.9572], ["Hf", 0.0126, 0.8167, 0.5657], ["O", 0.3365, 0.6669, 0.5846], ["O", 0.2487, 0.1658, 0.58], ["O", 0.7582, 0.8916, 0.8531], ["O", 0.0287, 0.7964, 0.3933], ["O", 0.695, 0.0306, 0.6375], ["O", 0.5129, 0.5501, 0.4984], ["Ca", 0.6794, 0.8491, 0.6768], ["O", 0.3516, 0.143, 0.1038], ["O", 0.5701, 0.0656, 0.4358], ["Hf", 0.8143, 0.7764, 0.9619], ["Ca", 0.2932, 0.2975, 0.2155], ["O", 0.5744, 0.3796, 0.9998], ["Ca", 0.7381, 0.2792, 0.0132], ["Ca", 0.1511, 0.0832, 0.737], ["O", 0.8496, 0.2175, 0.3871], ["Hf", 0.6729, 0.0018, 0.9825], ["O", 0.6872, 0.6367, 0.6996], ["O", 0.6954, 0.763, 0.2923], ["O", 0.4852, 0.8158, 0.7158], ["O", 0.949, 0.4493, 0.3184], ["O", 0.1357, 0.7774, 0.6888], ["Hf", 0.7447, 0.1375, 0.5009], ["O", 0.1295, 0.2218, 0.0611], ["Ca", 0.3491, 0.581, 0.9035], ["O", 0.6394, 0.5052, 0.2543], ["Hf", 0.1639, 0.3494, 0.9342], ["Hf", 0.0238, 0.3554, 0.1922], ["Ca", 0.1583, 0.0469, 0.4464], ["O", 0.09, 0.3395, 0.654], ["O", 0.7851, 0.888, 0.089], ["O", 0.5845, 0.7808, 0.4997], ["Ca", 0.8482, 0.1004, 0.2292], ["Ca", 0.4249, 0.2334, 0.9385], ["O", 0.3048, 0.3959, 0.0397], ["Ca", 0.5716, 0.7478, 0.1293], ["O", 0.751, 0.5835, 0.4626], ["O", 0.2478, 0.2284, 0.8383], ["Ca", 0.022, 0.3307, 0.467], ["O", 0.3623, 0.4687, 0.2848], ["O", 0.8561, 0.1917, 0.647], ["O", 0.3168, 0.7716, 0.8477], ["O", 0.2675, 0.9407, 0.0032], ["Hf", 0.9766, 0.1352, 0.981], ["Hf", 0.5143, 0.4374, 0.1525], ["O", 0.9657, 0.6639, 0.2048], ["O", 0.9944, 0.6326, 0.5318], ["O", 0.2414, 0.0024, 0.2755], ["Hf", 0.3266, 0.5425, 0.449], ["Hf", 0.8426, 0.5933, 0.6156], ["Hf", 0.3049, 0.8244, 0.6619], ["O", 0.0269, 0.4402, 0.0203], ["O", 0.5107, 0.9096, 0.2583], ["O", 0.7856, 0.9817, 0.3756], ["Hf", 0.6258, 0.9069, 0.3861], ["Ca", 0.1314, 0.8294, 0.9008], ["O", 0.8036, 0.1142, 0.9162], ["O", 0.2065, 0.6648, 0.0483], ["O", 0.6726, 0.1114, 0.1183], ["O", 0.6528, 0.2733, 0.5309], ["O", 0.0329, 0.9858, 0.5923], ["Ca", 0.507, 0.1052, 0.2301], ["O", 0.7554, 0.3504, 0.8183], ["Ca", 0.3389, 0.8451, 0.3399], ["Ca", 0.6569, 0.1886, 0.7525], ["O", 0.0059, 0.2609, 0.8619], ["Ca", 0.6575, 0.5149, 0.8682], ["O", 0.4953, 0.2938, 0.2279], ["Ca", 0.4295, 0.0772, 0.5978], ["O", 0.4504, 0.2523, 0.7146], ["O", 0.4457, 0.6782, 0.2944], ["O", 0.0334, 0.0097, 0.8713], ["Hf", 0.0554, 0.6097, 0.3582], ["O", 0.2249, 0.4562, 0.8091], ["O", 0.3395, 0.4116, 0.5589], ["Hf", 0.046, 0.6045, 0.067], ["O", 0.2278, 0.6721, 0.3376], ["O", 0.156, 0.5009, 0.4598], ["O", 0.9345, 0.5262, 0.7542], ["O", 0.0189, 0.0334, 0.1205], ["Hf", 0.6127, 0.6363, 0.3741], ["O", 0.8622, 0.7892, 0.6369], ["O", 0.8645, 0.4197, 0.5696], ["Ca", 0.762, 0.3966, 0.3939], ["O", 0.544, 0.8766, 0.994], ["O", 0.3024, 0.9194, 0.5197], ["Ca", 0.5296, 0.3891, 0.6095], ["O", 0.3223, 0.983, 0.7524], ["O", 0.5395, 0.0707, 0.885], ["O", 0.7052, 0.658, 0.9933], ["Hf", 0.2042, 0.0541, 0.1198], ["O", 0.8988, 0.252, 0.1171], ["O", 0.1142, 0.2616, 0.3005], ["Hf", 0.3029, 0.5988, 0.1887], ["O", 0.4443, 0.5901, 0.0808]]}, "run_times": ["r²SCAN and HSE06 on the channel's crystal in our DFT code (8 atoms): 26 s on 16 vCPUs (Intel Xeon).", "melt, quench and vibrations of the glass with PET-MAD, 6 runs (105 atoms): 2,150 to 2,675 s each on 4 vCPUs (AMD EPYC).", "r²SCAN relaxation of the glass in our DFT code, 6 runs (105 atoms): 153 to 1,442 s each on 16 vCPUs (AMD EPYC, Intel Xeon).", "levels of the glass in our DFT code, once with HSE06 and twice with dielectric-dependent PBE0, 6 runs (105 atoms): 426 to 1,017 s each on 16 vCPUs (AMD EPYC, Intel Xeon).", "melt and quench of the insulator on the channel with PET-MAD, 10 runs (219 atoms): 526 to 1,757 s each on 16 vCPUs (AMD EPYC, Intel Xeon).", "r²SCAN relaxation of the stack in our DFT code, 10 runs (219 atoms): 156 to 546 s each on 16 vCPUs (AMD EPYC, Intel Xeon)."]}